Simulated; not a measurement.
{"formula": "Y6NiPd", "space_group": "Pmc2_1", "property": "electric field gradients and quadrupole couplings", "method": {"name": "r²SCAN", "program": "our DFT code", "known_error": "In our tests on 74 crystals, none a known magnet or with a U, 83 quadrupole couplings lay typically 10% from the measured ones, but small ones can be far off, and in four salts with nearly degenerate d orbitals Fe's Mössbauer splittings were mostly 1.6 to 3 times too large."}, "notes": ["The gradients are for atoms at rest. Vzz is the tensor's principal value of largest size. A coupling is the size of eQVzz/h, for the isotope's tabulated quadrupole moment Q (Stone, IAEA, INDC(NDS)-0833, 2021). A site's number counts its element's sites in the structure's order.", "The gradient at Pd is what is left of large parts that cancel. In our repeats of gradients over 0.3 × 10²¹ V/m² that passed our other checks, our DFT code's and VASP's sizes differed by over a quarter at 3 of 36 sites of Pd and 12 of 55 of Pt.", "The gradient at Ni is less sure than the known error says. In our repeats of gradients over 0.3 × 10²¹ V/m² that passed our other checks, our DFT code's and VASP's sizes differed by over a quarter at 17 of 48 sites of Ni and 12 of 44 of Ir, against 4% of all others.", "The gradients are those of the magnetic state, whose order, uneven filling of the orbitals or slight distortion can give a site a gradient or an asymmetry that the structure's symmetry forbids. Where it makes a site's atoms differ, the largest is given. An NQR line leaves out the hyperfine field of that order, which would split it."], "caution": "Some of these results are doubtful; see the notes after them.", "structure": {"cell": {"a": 9.878, "b": 6.385, "c": 6.971}, "sites": [["Y", "2a", 0, 0.1044, 0], ["Y", "2b", 0.5, 0.3886, 0.0671], ["Y", "4c", 0.1781, 0.4316, 0.3653], ["Y", "4c", 0.3091, 0.0735, 0.7097], ["Ni", "2a", 0, 0.3041, 0.6539], ["Pd", "2b", 0.5, 0.1865, 0.422]], "relaxed_in": "r²SCAN", "starting_structure": "a guess, made by putting other elements into another crystal's structure, and relaxing or resizing it with learned potentials"}, "values": {"sites": {"Y1": {"Vzz_1e21_V_per_m2": -3.51, "asymmetry": 0.15}, "Y2": {"Vzz_1e21_V_per_m2": -3.56, "asymmetry": 0.6}, "Y3": {"Vzz_1e21_V_per_m2": 3.0, "asymmetry": 0.67}, "Y4": {"Vzz_1e21_V_per_m2": 3.71, "asymmetry": 0.72}, "Ni": {"Vzz_1e21_V_per_m2": 6.47, "asymmetry": 0.63, "Vzz_axis": "along c", "isotope": "61Ni", "quadrupole_coupling_size_MHz": 25.4, "highest_NQR_line_MHz": 13.5}, "Pd": {"Vzz_1e21_V_per_m2": 14.7, "asymmetry": 0.36, "isotope": "105Pd", "quadrupole_coupling_size_MHz": 235, "highest_NQR_line_MHz": 68.7}}}, "ground_state": {"method": "r²SCAN", "program": "our DFT code", "energy_above_hull_meV_per_atom": 0, "magnetic_order": "ferromagnetic"}, "notes_on_the_results": {"notes": ["By Löwdin's projections, Ni's d orbitals hold 8.87 electrons, and dxy + dx²−y² − (dxz + dyz)/2 − dz² is +0.03, with z along the axis of Vzz. These counts move charge from anions to cations, so they compare only between sites with like neighbours, and to about 0.03 electron. A positive imbalance makes Vzz more positive, but uneven p orbitals, which aren't counted, often outweigh it.", "At Y1, Y2, Y3, Y4 and Pd, a coarser mesh of k-points may change the gradient by up to a quarter, or by 0.04 × 10²¹ V/m² where it is small.", "The remaining notes are on the crystal's structure and ground state.", "DFT often gives a metal weak moments that the real one lacks, so this one's may not be real."]}, "run_times": {"this_property": ["Our DFT code, r²SCAN single point with electric field gradients, 2 runs (16 atoms, spin-polarised): 2.5 min (192 k-points) and 3.7 min (420 k-points) on 16 vCPUs (AMD EPYC).", "Our DFT code, r²SCAN single point (16 atoms, 192 k-points, spin-polarised): 2.4 min on 16 vCPUs (AMD EPYC).", "Together these used 2.3 vCPU-hours."]}}